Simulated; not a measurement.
{"formula": "GeTe", "space_group": "Pnma", "property": "Seebeck coefficient against doping and temperature", "of": {"carriers": "holes"}, "method": {"name": "Boltzmann equation at a constant relaxation time, on HSE06's bands with spin–orbit coupling, as our own script fitted them to its levels and r²SCAN's", "program": "The DFT code and BoltzTraP2 26.3.1", "known_error": "In our tests on 16 doped crystals with gaps under 1 eV in r²SCAN, it missed 66 measured coefficients by 20 μV/K in the median, and nine in ten by under 70."}, "notes": ["BoltzTraP2 interpolated the bands from 654 k-points that symmetry leaves distinct, and misses further points near the edges by about 1 meV.", "Each mass is that of one parabolic band with as many holes and the same conductivity or Seebeck coefficient. Those are of the holes alone, and count the undoped crystal's own among them.", "The values without an axis are for grains of all orientations side by side.", "While one sign of carrier conducts, the coefficient depends on how the relaxation time changes with energy, and not on its length. The second set of values has scattering in proportion to the density of states, which in doped crystals missed measurements by more, nearly always falling short, and sometimes had the wrong sign.", "The highest power factor is sought among the dopings of 10¹⁷ to 10²¹ per cm³ that give the coefficient the carriers' own sign, and leave the Fermi level within 0.5 eV of the gap.", "Doping only moves the Fermi level in the static crystal's bands, which is crude at 10²¹ per cm³. Phonon drag and polarons are left out, and whether the crystal can be so doped or so heated isn't calculated."], "caution": "Some of these results are doubtful; see the notes after them.", "structure": {"cell": {"a": 11.815, "b": 4.14, "c": 4.635}, "sites": [["Ge", "4c", 0.1299, 0.25, 0.0945], ["Te", "4c", 0.358, 0.25, 0.9925]], "relaxed_in": "r²SCAN+rVV10", "starting_structure": "a calculated one from the Materials Project"}, "values": {"net_doping_per_cm3": [1e+18, 1e+19, 1e+20, 1e+21], "seebeck_coefficient_microvolt_per_K": {"300 K": [416, 225, 81, 26], "600 K": [364, 319, 148, 53], "900 K": [-13, 274, 201, 77]}, "seebeck_coefficient_with_scattering_by_density_of_states_microvolt_per_K": {"300 K": [362, 174, 40, -9], "600 K": [335, 253, 84, -12], "900 K": [-12, 213, 122, -3]}, "seebeck_coefficient_by_axis_microvolt_per_K": {"a": {"300 K": [395, 203, 52, 60], "600 K": [-204, 271, 127, 94], "900 K": [-410, -177, 198, 122]}, "b": {"300 K": [430, 238, 94, 31], "600 K": [499, 340, 166, 61], "900 K": [351, 380, 221, 88]}, "c": {"300 K": [412, 221, 75, 10], "600 K": [481, 311, 136, 29], "900 K": [346, 346, 183, 49]}}, "conductivity_over_relaxation_time_1e18_per_ohm_m_s": {"300 K": [0.099, 0.99, 9.1, 54], "600 K": [0.12, 0.92, 8.5, 51], "900 K": [0.62, 0.99, 7.5, 47]}, "conductivity_over_relaxation_time_by_axis_1e18_per_ohm_m_s": {"a": {"300 K": [0.033, 0.31, 2.1, 16], "600 K": [0.063, 0.24, 1.8, 15], "900 K": [0.89, 0.49, 1.7, 14]}, "b": {"300 K": [0.1, 1.0, 11, 85], "600 K": [0.12, 1.1, 11, 82], "900 K": [0.46, 1.2, 10, 76]}, "c": {"300 K": [0.16, 1.6, 14, 61], "600 K": [0.16, 1.4, 13, 57], "900 K": [0.51, 1.3, 11, 51]}}, "undoped_seebeck_coefficient_microvolt_per_K": {"300 K": -105, "600 K": -75, "900 K": -72}, "undoped_seebeck_coefficient_with_scattering_by_density_of_states_microvolt_per_K": {"300 K": 114, "600 K": -15, "900 K": -61}, "undoped_seebeck_coefficient_by_axis_microvolt_per_K": {"a": {"300 K": -837, "600 K": -528, "900 K": -416}, "b": {"300 K": 610, "600 K": 404, "900 K": 324}, "c": {"300 K": 788, "600 K": 459, "900 K": 327}}, "undoped_conductivity_over_relaxation_time_1e18_per_ohm_m_s": {"300 K": 0.00027, "600 K": 0.075, "900 K": 0.63}, "undoped_conductivity_over_relaxation_time_by_axis_1e18_per_ohm_m_s": {"a": {"300 K": 0.00043, "600 K": 0.12, "900 K": 1.0}, "b": {"300 K": 0.00016, "600 K": 0.047, "900 K": 0.42}, "c": {"300 K": 0.00023, "600 K": 0.059, "900 K": 0.46}}, "undoped_carriers_of_each_sign_per_cm3": {"300 K": 1200000000000000.0, "600 K": 3.6e+17, "900 K": 3.3e+18}, "fermi_level_below_the_valence_band_top_eV": {"300 K": [-0.06, 0.01, 0.13, 0.41], "600 K": [-0.17, -0.05, 0.11, 0.39], "900 K": [-0.22, -0.14, 0.06, 0.37]}, "conductivity_mass_in_electron_masses": {"300 K": [0.28, 0.28, 0.31, 0.52], "600 K": [0.31, 0.31, 0.33, 0.55], "900 K": [0.35, 0.35, 0.37, 0.59]}, "seebeck_mass_in_electron_masses": {"300 K": [0.55, 0.55, 0.61, 0.87], "600 K": [0.6, 0.6, 0.65, 0.89], "900 K": [0.66, 0.67, 0.7, 0.9]}, "highest_power_factor_over_relaxation_time_1e10_W_per_m_K2_s": {"300 K": 6.2, "600 K": 19, "900 K": 35}, "doping_at_that_power_factor_per_cm3": {"300 K": 4e+19, "600 K": 2e+20, "900 K": 3e+20}, "seebeck_coefficient_at_that_power_factor_microvolt_per_K": {"300 K": 120, "600 K": 114, "900 K": 132}, "gap_of_these_bands_eV": 0.48}, "ground_state": {"method": "r²SCAN+rVV10", "program": "dft", "energy_above_hull_meV_per_atom": 57, "magnetic_order": "none"}, "notes_on_the_results": {"notes": ["The bands are r²SCAN's, corrected by a fit to HSE06's own levels at 38 k-points. Near the edges the fit misses a point that is left out of it by about 2 meV, on average.", "The bands have a gap of 0.48 eV, against a gap of 0.28 eV in r²SCAN with spin–orbit coupling. HSE06 was made self-consistent on a thin k-mesh, which can widen a narrow gap by about 0.05 eV.", "Within 0.3 eV of their top, the valence bands have maxima at a point near k = (0, 0, 0.38) (2 valleys) and at Γ (one valley, 0.27 eV lower). Here k is in the reciprocal axes of the conventional cell. Valleys with a barrier of under 15 meV between them count as one.", "The undoped crystal's own electrons and holes change the coefficient by 10 μV/K or more up to 10¹⁸ per cm³ at 600 K and up to 10¹⁹ at 900 K, and the second set's often at heavier doping and lower temperature too. Those values, of which some even have their sign reversed, hang on the gap, and on giving electrons and holes the same relaxation time.", "The undoped values hang on the gap, and the coefficient above all on the assumption that electrons and holes have the same relaxation time. At 300 K the two sets disagree even in its sign, so the bands alone don't settle it. At 300 K they hold only for a perfect crystal, since a real one's defects can outnumber so few carriers.", "The remaining notes are on the crystal's structure and ground state.", "Started from a learned potential's guess instead, DFT relaxes the crystal into another form, with space group Pnma and 26.71 Å³ per atom, which is 15 meV per atom lower.", "The crystal lies 57 meV per atom above another structure of this formula, one from Alexandria in space group R-3m.", "Another structure of this formula, one from the Materials Project in space group R3m, lies 32 meV per atom below the crystal.", "In r²SCAN+rVV10, a gap as narrow as this crystal's is often half the real one, or less."]}, "run_times": {"this_property": ["r²SCAN single point, 2 runs (8 atoms): 10 s (36 k-points) and 14 s (168 k-points) on 4 vCPUs.", "r²SCAN single point with band energies (8 atoms, 100 k-points, bands at 125 k-points): 10 s on 16 vCPUs (AMD EPYC).", "r²SCAN single point with band energies, 2 runs (8 atoms, 100 k-points): 10 s (bands at 19 k-points) and 11 s (bands at 28 k-points) on 4 vCPUs (AMD EPYC).", "r²SCAN+SOC single point with band energies, 11 runs (8 atoms, 80 k-points): from 9 s (bands at 8 k-points) to 32 s (bands at 84 k-points) on 16 vCPUs (AMD EPYC), summing to 4.1 min.", "Gaussian-process model of a hybrid's correction to the bands, 3 runs: 2 s each on 4 vCPUs (AMD EPYC), summing to 6 s.", "HSE06+SOC single point with band energies, 2 runs (8 atoms, 18 k-points, light settings): 1.7 min (bands at 12 k-points) and 2.0 min (bands at 18 k-points) on 16 vCPUs (AMD EPYC).", "BoltzTraP2, band interpolation and Boltzmann transport (8 atoms, 10 bands, 654 irreducible k-points): 20 s on 4 vCPUs (AMD EPYC).", "BoltzTraP2, band interpolation and search for valleys (8 atoms, 10 bands, 654 irreducible k-points): 16 s on 4 vCPUs (AMD EPYC).", "Together these used 2.2 vCPU-hours."]}}